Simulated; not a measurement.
{"formula": "Sc2MgZr2", "space_group": "P-3m1", "property": "magnetic moments under pressure", "method": {"name": "r²SCAN, from cells of slightly less and more volume with the shape and atoms relaxed, at 0 K", "program": "dft", "known_error": "In our tests of r²SCAN on three strongly magnetic metals, the net moment's fall with pressure was within 12% of the measured one in two of them, but three times too small in YFe₂, and in 29 crystals whose d ln m/d ln V was 1 or more, another meta-GGA found no magnetic order in half, and typically differed by a factor of two in the rest."}, "caution": "The crystal's structure or ground state is in some doubt; see the notes after the results.", "values": {"log_moment_slope_with_log_volume": 1.47, "hydrostatic_bulk_modulus_GPa": 64.1}, "structure": {"cell": {"a": 3.259, "c": 13.075}, "sites": [["Sc", "2d", "1/3", "2/3", 0.2056], ["Mg", "1a", 0, 0, 0], ["Zr", "2d", "1/3", "2/3", 0.598]], "relaxed_in": "r²SCAN", "starting_structure": "a calculated one from the Alexandria database"}, "ground_state": {"method": "r²SCAN", "program": "dft", "energy_above_hull_meV_per_atom": 45, "magnetic_order": "antiferromagnetic"}, "notes_on_the_results": {"notes": ["With 2% less and more volume (steps of 0.02 in ln V), and the shape and atoms relaxed, in the same magnetic order, the pressure changes by +1.32 and −1.24 GPa, which is a bulk modulus of 64.1 GPa. Each 1% of volume changes a by 0.34% and c by 0.31%.", "The integral of the spin density's size, which is 0.23 μB per atom, changes by −2.99% when squeezed and by +2.91% when stretched, so d ln m/d ln V is 1.47.", "The remaining notes are on the crystal's structure and ground state.", "DFT often gives a metal weak moments that the real one lacks, so this one's may not be real."]}, "run_times": {"this_property": ["r²SCAN relaxation in a fixed cell, 5 runs (5 atoms, 900 k-points, spin-polarised): from 35 s (1 step) to 74 s (4 steps) on 16 vCPUs (Intel Xeon), summing to 4.2 min."]}}